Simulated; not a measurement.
{"formula": "Sc6AuAl5", "space_group": "Cmmm", "property": "Mössbauer parameters", "of": {"nucleus": "197Au"}, "method": {"name": "r²SCAN", "program": "dft", "known_error": "Those of linear gold(I) were 11 to 38% too small, and those of square-planar gold(III) up to 1.9 mm/s off, most of all where the measured one is near zero."}, "notes": ["Spin–orbit coupling is left out, which can move the gradients at and beside Au. In our tests it moved some heavy elements' by next to nothing, and Bi's in Bi₂Se₃ by over half.", "The line was fitted to shifts from −1.47 to +2.45 mm/s, so one outside that range may be further off."], "values": {"sites": {"Au": {"isomer_shift_mm_per_s": null, "quadrupole_splitting_mm_per_s": -0.22, "Vzz_1e21_V_per_m2": -2.05, "asymmetry": 0.44, "Vzz_axis": "along a"}}}, "structure": {"cell": {"a": 4.704, "b": 14.138, "c": 6.994}, "sites": [["Sc", "4k", 0, 0, 0.2486], ["Sc", "8n", 0, 0.3349, 0.2503], ["Au", "2b", 0.5, 0, 0], ["Al", "2c", 0.5, 0, 0.5], ["Al", "4i", 0, 0.1693, 0], ["Al", "4j", 0, 0.1681, 0.5]], "relaxed_in": "r²SCAN", "starting_structure": "a calculated one from the Alexandria database"}, "ground_state": {"method": "r²SCAN", "program": "dft", "energy_above_hull_meV_per_atom": 41, "magnetic_order": "none"}, "notes_on_the_results": {"notes": ["The parameters are for atoms at rest. Velocities are for the γ ray of 77.3 keV. The splitting has the sign of eQVzz, for the ground level's tabulated quadrupole moment Q of +547 mb (Stone, IAEA, INDC(NDS)-0833, 2021).", "At Au the isomer shift comes out as +4.51 mm/s.", "At Au, a coarser mesh of k-points changes the quadrupole splitting by 0.04 mm/s.", "By Löwdin's projections in the DFT code, Au's d orbitals hold 9.57 electrons, and dxy + dx²−y² − (dxz + dyz)/2 − dz² is +0.01, with z along the axis of Vzz. These counts move charge from anions to cations, so they compare only between sites with like neighbours, and to about 0.03 electron. A positive imbalance makes Vzz more positive, but uneven p orbitals, which aren't counted, often outweigh it.", "The isomer shift is against a source in Pt, from the density at the nucleus by a straight line that is fitted to the measured shifts of 12 sites. It misses those by nearly a fifth of their range, so the shift isn't given as a value."]}, "run_times": {"this_property": ["r²SCAN single point with electric field gradients (12 atoms, 900 k-points): 54 s on 4 vCPUs (Intel Xeon).", "r²SCAN single point with electric field gradients on a coarser k-mesh as a check (12 atoms, 384 k-points): 42 s on 4 vCPUs (Intel Xeon).", "r²SCAN single point (12 atoms, 384 k-points): 12 s on 16 vCPUs (AMD EPYC).", "Together these used 9.6 vCPU-minutes."]}}